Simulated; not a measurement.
{"formula": "Ga2AmSe4", "space_group": "Cccm", "property": "band gap", "method": {"name": "HSE06, without phonons or spin–orbit coupling", "program": "our DFT code", "known_error": "We have no test on such magnets, and in our tests on four magnetic dioxides of actinides HSE06 missed the measured gap by 0.3 eV on average."}, "notes": ["With americium this gap may depend on the code: in our one test, of its diiodide, VASP's was 0.4 eV narrower than our DFT code's.", "HSE06 with spin–orbit coupling isn't set up here for magnets.", "Spin–orbit coupling, which is left out, may change this gap.", "Coordinates of k are in the reciprocal axes of the conventional cell.", "The remaining notes are on the crystal's structure and ground state.", "Nearly all the compounds of Am from which the hull is built are copies of like elements' compounds, so a missing competing phase is likelier than usual.", "A partly filled 5f shell has several states in r²SCAN, and a calculation can end in one that is up to 0.1 eV per atom above the lowest, with another gap and another ranking of the magnetic orders. In our tests against measurement, r²SCAN bound trivalent americium too weakly, by about 0.8 eV for each Am atom, and tetravalent by 0.4. So it can make americium divalent where it really isn't.", "The ground state's moments on americium are the spins alone, without the orbital moments that spin–orbit coupling brings. In trivalent americium, the usual kind, the orbital moment cancels the spin, so americium may really have no moment.", "r²SCAN puts the filled 5f levels of americium too high and the empty ones too low, so the real gap may be much wider than r²SCAN's.", "r²SCAN+rVV10 can choose the wrong magnetic order, or give one to a crystal that really has none."], "caution": "The crystal's structure or ground state is in some doubt; see the notes after the results.", "values": {"band_gap_eV": 1.22, "gap_type": "indirect, but nearly direct", "valence_top_at": "zone-boundary point k = (0, 0, 0.5)", "conduction_bottom_at": "zone-boundary point k = (0, 1, 0)", "least_direct_gap_eV": 1.24, "least_direct_gap_at": "zone-boundary point k = (0, 1, 0)", "band_gap_with_spin_orbit_eV": null}, "structure": {"cell": {"a": 6.28, "b": 10.639, "c": 10.712}, "sites": [["Ga", "8l", 0.0015, 0.262, 0], ["Am", "4a", 0, 0, 0.25], ["Se", "8k", 0.25, 0.25, 0.1728], ["Se", "8l", 0.2331, 0.9226, 0]], "relaxed_in": "r²SCAN+rVV10", "starting_structure": "a guess, made by putting other elements into another crystal's structure, with its cell estimated from like compounds, by learned potentials and a fit to DFT's volumes"}, "ground_state": {"method": "r²SCAN+rVV10", "program": "our DFT code", "energy_above_hull_meV_per_atom": 17, "band_gap_eV": 0.14, "band_gap_with_spin_orbit_eV": 0.0, "magnetic_order": "antiferromagnetic", "kind_of_order_is_decided_in_this_method": false}, "notes_on_the_results": {"notes": ["The remaining notes are on the crystal's structure and ground state.", "One compound that might be among its lowest competing phases, Ga₅Am₉Se₂₁ (structure by analogy, space group R3, with 70 atoms in its primitive cell), went uncalculated, so the energy above the hull may be too low.", "Another structure of this formula, one built by analogy with a form of EuGa₂Se₄, in space group Fddd, lies 8 meV per atom below the crystal.", "The magnetic order is undecided, since the lowest states are too close to rank with confidence."]}, "run_times": {"this_property": ["Our DFT code, HSE06 single point with band energies (14 atoms, 24 k-points, bands at 5 k-points, spin-polarised): 8.6 min on 16 vCPUs (Intel Xeon).", "Our DFT code, PBEsol+U single point (14 atoms, 12 k-points, spin-polarised): 31 s on 4 vCPUs (Intel Xeon).", "Our DFT code, HSE06 single point (14 atoms, 24 k-points, spin-polarised): 4.5 min on 16 vCPUs (Intel Xeon).", "Together these used 3.5 vCPU-hours."]}}